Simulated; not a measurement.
{"formula": "RbGa2Bi2", "space_group": "I4/mmm", "property": "electric field gradients and quadrupole couplings", "method": {"name": "r²SCAN+rVV10", "program": "dft", "known_error": "In our tests on 74 crystals, 83 quadrupole couplings of various elements lay typically 10% from the measured ones, and within 25% four times in five, though small ones can be far off."}, "notes": ["The gradients are for atoms at rest. Vzz is the tensor's principal value of largest size. A coupling is the size of eQVzz/h, for the isotope's tabulated quadrupole moment Q (Stone, IAEA, INDC(NDS)-0833, 2021, and for Bi arXiv:2503.19488). The gradients are calculated with harder PAW data than usual, which can change the gradients at elements other than Bi by about a tenth.", "Spin–orbit coupling is left out, which can move the gradients at and beside Bi. In our tests it moved some heavy elements' by next to nothing, and Bi's in Bi₂Se₃ by over half."], "caution": "Some of these results are doubtful; see the notes after them.", "values": {"sites": {"Rb": {"Vzz_1e21_V_per_m2": -0.51, "asymmetry": 0.0, "isotope": "87Rb", "quadrupole_coupling_size_MHz": 1.63, "highest_NQR_line_MHz": 0.817}, "Ga": {"Vzz_1e21_V_per_m2": -2.05, "asymmetry": 0.0, "isotope": "69Ga", "quadrupole_coupling_size_MHz": 8.49, "highest_NQR_line_MHz": 4.24}, "Bi": {"Vzz_1e21_V_per_m2": -12.1, "asymmetry": 0.0, "Vzz_axis": "along c", "isotope": "209Bi", "quadrupole_coupling_size_MHz": 124, "highest_NQR_line_MHz": 20.6}}}, "structure": {"cell": {"a": 4.682, "c": 14.971}, "sites": [["Rb", "2a", 0, 0, 0], ["Ga", "4d", 0, 0.5, 0.25], ["Bi", "4e", 0, 0, 0.3604]], "relaxed_in": "r²SCAN+rVV10", "starting_structure": "a calculated one from the Alexandria database"}, "ground_state": {"method": "r²SCAN+rVV10", "program": "dft", "energy_above_hull_meV_per_atom": 14, "magnetic_order": "none"}, "notes_on_the_results": {"notes": ["By Löwdin's projections, Bi's p orbital along the axis of Vzz holds 1.25 electrons, and the two across it 1.13 each on average. These counts move charge from anions to cations, so they compare only between sites with like neighbours, and to about 0.03 electron. In our tests an imbalance of under 0.2 electron followed the gradient poorly.", "At Rb and Ga, a coarser mesh of k-points may change the gradient by up to a quarter, or by 0.04 × 10²¹ V/m² where it is small.", "The remaining notes are on the crystal's structure and ground state.", "Spin–orbit coupling takes the ground state's density of states at the Fermi level from 0.13 to 0.17 per eV per atom."]}, "run_times": {"this_property": ["r²SCAN+rVV10 single point with electric field gradients (5 atoms, 2,700 k-points, 800 eV cutoff): 60 s on 16 vCPUs (Intel Xeon).", "r²SCAN+rVV10 single point with electric field gradients (5 atoms, 1,125 k-points, 800 eV cutoff): 91 s on 4 vCPUs (Intel Xeon).", "r²SCAN+rVV10 single point (5 atoms, 576 k-points): 27 s on 4 vCPUs (Intel Xeon).", "Together these used 24 vCPU-minutes."]}}